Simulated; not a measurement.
{"formula": "TeSe2", "space_group": "R-3m", "property": "point defect", "of": {"defect": "interstitial Te"}, "method": {"name": "HSE06 supercell at one k-point, with the atoms held where r²SCAN+rVV10 left them after a search in PBEsol, and corrected for its size", "program": "VASP 6.6.1, with our DFT code for the band gap and the permittivities, and pydefect 0.10.1 for the correction", "known_error": "This sort of defect wasn't checked systematically, but donors' levels deeper than 0.1 eV were 0.3 eV from measured ones on average, and anion vacancies' 0.5 eV."}, "notes": ["Only the nearest neighbours are listed, so longer bonds may be left out.", "A shallow level's depth isn't the hybrid's own, since the model takes its mass and permittivity from the study in r²SCAN.", "The remaining notes are on the crystal's structure and ground state.", "The ground state's two gaps alone don't show whether spin–orbit coupling has inverted the bands.", "With spin–orbit coupling a gap in r²SCAN+rVV10 is usually too narrow, unless the bands are inverted, so it needn't be nearer the real one than the gap without."], "caution": "Some of these results are doubtful; see the notes after them.", "values": {"host_band_gap_eV": 0.41, "stable_charges": [4, 3, 2, 1, 0], "further_charges_may_be_stable": true, "transition_levels": [{"charges": "+4/+3", "above_valence_band_eV": 0.39, "below_conduction_band_eV": 0.02, "kind": "shallow donor"}, {"charges": "+3/+2", "above_valence_band_eV": 0.41, "below_conduction_band_eV": 0.0, "kind": "shallow donor"}, {"charges": "+2/+1", "above_valence_band_eV": 0.41, "below_conduction_band_eV": 0.0, "kind": "shallow donor"}, {"charges": "+1/0", "above_valence_band_eV": 0.41, "below_conduction_band_eV": 0.0, "kind": "shallow donor"}]}, "structure": {"cell": {"a": 3.937, "c": 18.792}, "sites": [["Te", "3a", 0, 0, 0], ["Se", "6c", 0, 0, 0.2448]], "relaxed_in": "r²SCAN+rVV10", "starting_structure": "a calculated one from the Alexandria database"}, "ground_state": {"method": "r²SCAN+rVV10", "program": "our DFT code", "energy_above_hull_meV_per_atom": 19, "magnetic_order": "none"}, "notes_on_the_results": {"notes": ["Charges from +4 to 0 were calculated, in a supercell of 48 atoms whose images lie 11.0 Å apart. There, at one mean-value k-point, away from Γ, VASP relaxed 23 defect structures with PBEsol, and then, with r²SCAN+rVV10, the best at each charge that the defect held. A relaxation stops, often at its first step in the second functional, once it is predicted to gain under 4 meV more in the first or 8 meV in the second, and that gain is counted. One that runs out of steps may have up to 50 meV left. The size correction (after Kumagai and Oba) uses a static permittivity of 10 to 165 by axis, from our DFT code's perturbation theory with r²SCAN. That functional gives this crystal a direct gap of only 0.25 eV, so the permittivity is a rough one, from a coarse k-mesh that avoids the points of high symmetry.", "VASP then ran HSE06 on three of the defect's structures and on the perfect cell, with the atoms held. Those are the states that were stable in r²SCAN or might become so, and the hybrid hasn't tested any other charge. The valence-band top is the perfect cell's highest level, moved by r²SCAN's step from its k-point to the true top, and the gap of 0.4 eV is HSE06's by our DFT code. These values leave out spin–orbit coupling, which narrows the ground state's gap by 0.12 eV.", "As the Fermi level rises through the gap, the defect's charge goes from +4 to +3, then +2, then +1, then 0. (+4/+3) is shallow: no deeper state of its electron was found, and a hydrogen-like model with a calculated band mass of 0.12 free-electron masses binds it by roughly 0.016 eV. (+3/+2) is shallow: no deeper state of its electron was found, and a hydrogen-like model with a calculated band mass of 0.12 free-electron masses binds it by under 0.01 eV. (+2/+1) is shallow: no deeper state of its electron was found, and a hydrogen-like model with a calculated band mass of 0.12 free-electron masses binds it by under 0.01 eV. (+1/0) is shallow: no deeper state of its electron was found, and a hydrogen-like model with a calculated band mass of 0.12 free-electron masses binds it by under 0.01 eV. No negative state was found to be stable in the gap.", "Counting from the valence-band top, the study from r²SCAN+rVV10's energies, in the same gap, has (+4/+3) shallow, about 0.016 eV from the conduction-band bottom by a hydrogen-like model; (+3/+2) shallow, under 0.01 eV from the conduction-band bottom by a hydrogen-like model; (+2/+1) shallow, under 0.01 eV from the conduction-band bottom by a hydrogen-like model; (+1/0) shallow, under 0.01 eV from the conduction-band bottom by a hydrogen-like model.", "At a charge of +4, it has 6 Se at 2.62 to 2.97 Å.", "No run was made at a negative charge, since the search stops where PBEsol shows no level of the defect's own for more electrons, so such a state isn't ruled out. The search stops at a charge of +4, though the defect has more electrons to lose. So a level may be missing where the Fermi level is low.", "The remaining notes are on the crystal's structure and ground state.", "The crystal lies 19 meV per atom above another structure of this formula, one from the Materials Project in space group C2, whose strongest bonds, judged by their lengths, form chains.", "In r²SCAN+rVV10, a gap as narrow as this crystal's is often half the real one, or less."]}, "run_times": {"this_property": ["Our DFT code, r²SCAN single point, 2 runs (3 atoms): 6 s (108 k-points) and 6 s (500 k-points) on 4 vCPUs (AMD EPYC).", "Our DFT code, r²SCAN single point with band energies, 5 runs (3 atoms, 256 k-points): from 5 s (bands at 15 k-points) to 9 s (bands at 156 k-points) on 4 vCPUs (AMD EPYC), summing to 31 s.", "Our DFT code, HSE06 single point with band energies, 2 runs (3 atoms, 196 k-points, bands at 3 k-points): 26 to 27 s each on 16 vCPUs (AMD EPYC).", "Our DFT code, r²SCAN DFPT permittivity and Born charges with their ground state (3 atoms, 108 k-points): 91 s on 4 vCPUs (AMD EPYC).", "Our DFT code, r²SCAN DFPT Γ-point phonons with their ground state (3 atoms, 108 k-points): 2.6 min on 4 vCPUs (AMD EPYC).", "pydefect, finite-size charge corrections, 25 runs: 2 to 4 s each on 4 vCPUs, summing to 85 s.", "Its runs, timed or not, include those on the perfect crystal, and the semilocal search for the defect's structures."]}}